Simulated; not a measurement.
{"formula": "C15H7N3S2", "space_group": "P2_1/m", "property": "band gap", "method": {"name": "HSE06, without phonons or spin–orbit coupling, but for the values that name the coupling", "program": "dft", "known_error": ""}, "notes": ["HSE06's band edges were sought on its k-mesh, at points where the ground state's bands lie at or near their edges, and where its own levels pointed to a narrower gap. So a place that symmetry doesn't fix is usually taken from those bands, and is only rough.", "Coordinates of k are in the reciprocal axes of the conventional cell."], "structure": {"cell": {"a": 10.231, "b": 6.633, "c": 10.536, "beta": 113.03}, "sites": [["C", "2e", 0.0126, 0.25, 0.3985], ["C", "2e", 0.0141, 0.25, 0.8583], ["C", "2e", 0.0657, 0.25, 0.6395], ["C", "2e", 0.1198, 0.25, 0.534], ["C", "2e", 0.2397, 0.25, 0.3053], ["C", "2e", 0.2644, 0.25, 0.554], ["C", "2e", 0.3164, 0.25, 0.4497], ["C", "2e", 0.3783, 0.25, 0.695], ["C", "2e", 0.465, 0.25, 0.4878], ["C", "2e", 0.6167, 0.25, 0.9422], ["C", "2e", 0.8858, 0.25, 0.754], ["C", "4f", 0.4435, 0.5687, 0.1197], ["C", "4f", 0.4375, 0.0677, 0.7572], ["H", "2e", 0.0363, 0.25, 0.9676], ["H", "2e", 0.7098, 0.25, 0.0384], ["H", "2e", 0.7843, 0.25, 0.7633], ["H", "4f", 0.3969, 0.0728, 0.0722], ["H", "4f", 0.3915, 0.5728, 0.707], ["N", "2e", 0.1895, 0.25, 0.1858], ["N", "2e", 0.5865, 0.25, 0.5165], ["N", "2e", 0.9185, 0.25, 0.2917], ["S", "2e", 0.1593, 0.25, 0.8142], ["S", "2e", 0.8846, 0.25, 0.5908]], "relaxed_in": "r²SCAN+rVV10", "starting_structure": "a measured one from the Crystallography Open Database"}, "values": {"band_gap_eV": 2.44, "gap_type": "indirect, but nearly direct", "valence_top_at": "zone-boundary point k = (0.5, 0, 0)", "conduction_bottom_at": "near k = (0.27, 0.03, 0.07)", "least_direct_gap_eV": 2.45, "least_direct_gap_at": "zone-boundary point k = (0.5, 0, 0)", "band_gap_with_spin_orbit_eV": 2.44}, "ground_state": {"method": "r²SCAN+rVV10", "program": "dft", "energy_above_hull_meV_per_atom": 361, "band_gap_eV": 1.9, "magnetic_order": "none"}, "notes_on_the_results": {"notes": ["At their nearest, the two edges' k-points lie 0.14 Å⁻¹ apart.", "Spin–orbit coupling doesn't change the gap in r²SCAN on this structure, and so is taken not to change HSE06's.", "The remaining notes are on the crystal's structure and ground state.", "Its volume ends 6% smaller than in the measured structure from which it began. The calculation leaves out thermal and zero-point expansion."]}, "run_times": {"this_property": ["HSE06 single point with band energies (54 atoms, 18 k-points, bands at 8 k-points): 51 s on 32 vCPUs (Intel Xeon).", "r²SCAN single point, 2 runs (54 atoms): 5 s (18 k-points) and 17 s (60 k-points) on 16 vCPUs.", "r²SCAN single point with band energies, 3 runs (54 atoms, 18 k-points): from 7 s (bands at 17 k-points) to 21 s (bands at 47 k-points) on 16 vCPUs, summing to 40 s.", "r²SCAN+SOC single point with band energies (54 atoms, 18 k-points, with a search for the band edges over many further k-points): 29 s on 16 vCPUs (AMD EPYC).", "Together these used 51 vCPU-minutes.", "Of these, the runs added for a study of the band edges with spin–orbit coupling (methods run: r²SCAN, r²SCAN+SOC) used 24 vCPU-minutes.", "A calculation may also rest on runs that weren't added for it."]}}